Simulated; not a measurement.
{"formula": "CaSbO(AsO4)", "space_group": "P2_12_12_1", "property": "orbital make-up of the electronic states", "method": {"name": "r²SCAN, with Löwdin's projections of the states", "program": "our DFT code", "known_error": "In our tests on 61 crystals, our DFT code and VASP agreed within 0.05 eV on a centre and 1 point on a share nine times in ten, but another choice of orbitals often changes a share by 10 to 60% of itself, and typically moves a centre by 0.1 eV, or by 0.3 for an early metal's d and 0.7 for a metal's p."}, "notes": ["Our DFT code projects the states on free atoms' orbitals, made orthogonal by Löwdin's method, and our own script averages over energy, so counts and shares are approximate.", "A shell's centre is the mean energy of the middle 80% of its filled states, over all its element's atoms, and its marks are the means around their 10% and 90% points. Its count includes its share of the bonds, so a formally empty shell has one too.", "What a shell has below the lowest energy that is counted, as in the 2s bands of N, O and F, is left out, so its count can be short.", "Energies are from the valence-band top, and states are counted down to −12 eV, or −17 for Sb 5s and As 4s. A shell may have gaps between its marks, so its centre is a mean and needn't be a level. Weight in a distant band can pull a mark far out, and the centre too.", "The shares of the highest filled and the lowest empty state are means over any states that are degenerate with them. Those within 0.3 eV can differ, since a flatter band nearby can outweigh that state.", "The rest of the states lies in shells that aren't named, such as most elements' outer s, or in no orbital, as between the atoms. Most metals' empty p shells aren't projected on, so their neighbours' counts and shares take in part of that weight.", "The empty d shell of Ca is projected on for the shares, and not for the counts.", "The d shell of Ca is wide enough to take in part of the neighbours' states, so its weight in the filled states can be too high.", "These states are calculated without spin–orbit coupling, which would split Sb 5p.", "The remaining notes are on the crystal's structure and ground state.", "The gap in r²SCAN is typically 20 to 30% too narrow, by our tests."], "values": {"filled_shells": {"Sb 5s": {"electrons_per_atom": 1.5, "centre_eV": -5.47, "lower_mark_eV": -9.4, "upper_mark_eV": -0.2}, "Sb 5p": {"electrons_per_atom": 1.5, "centre_eV": -3.33, "lower_mark_eV": -6.6, "upper_mark_eV": -0.3}, "As 4s": {"electrons_per_atom": 0.5, "centre_eV": -9.15, "lower_mark_eV": -9.9, "upper_mark_eV": -6.8}, "As 4p": {"electrons_per_atom": 1.2, "centre_eV": -5.34, "lower_mark_eV": -6.8, "upper_mark_eV": -3.2}, "O 2p": {"electrons_per_atom": 5.0, "centre_eV": -2.85, "lower_mark_eV": -6.5, "upper_mark_eV": -1.0}}, "shares_within_0.3_eV_of_the_valence_band_top_percent": {"O 2p": 64, "Sb 5s": 19, "Sb 5p": 12, "Ca 3d": 1, "As 4p": 1, "the rest": 3}, "shares_within_0.3_eV_of_the_conduction_band_bottom_percent": {"Sb 5p": 40, "O 2p": 20, "As 4s": 12, "Ca 3d": 6, "As 4p": 2, "Sb 5s": 1, "the rest": 19}, "shares_of_the_highest_filled_state_percent": {"O 2p": 61, "Sb 5s": 23, "Sb 5p": 12, "Ca 3d": 1, "the rest": 3}, "shares_of_the_lowest_empty_state_percent": {"Sb 5p": 36, "O 2p": 20, "As 4s": 12, "Ca 3d": 6, "As 4p": 1, "Sb 5s": 1, "the rest": 24}}, "structure": {"cell": {"a": 7.287, "b": 7.692, "c": 8.506}, "sites": [["Ca", "4a", 0.0108, 0.1422, 0.1006], ["Sb", "4a", 0.2084, 0.2398, 0.4482], ["As", "4a", 0.0456, 0.4168, 0.7955], ["O", "4a", 0.0394, 0.3475, 0.3071], ["O", "4a", 0.0688, 0.6063, 0.9], ["O", "4a", 0.1173, 0.4487, 0.6069], ["O", "4a", 0.1765, 0.2707, 0.8884], ["O", "4a", 0.1801, 0.8734, 0.6991]], "relaxed_in": "r²SCAN", "starting_structure": "a calculated one from the Materials Project"}, "ground_state": {"method": "r²SCAN", "program": "our DFT code", "energy_above_hull_meV_per_atom": 102, "magnetic_order": "none"}, "run_times": {"this_property": ["Our DFT code, r²SCAN single point with density of states, 2 runs (32 atoms, 48 k-points, 448-point k-mesh for the density of states): 3.7 to 5.1 min each on 16 vCPUs (Intel Xeon).", "Of these, the runs added for the analysis of the shells (methods run: r²SCAN) used 59 vCPU-minutes.", "Of these, the runs added for the analysis of the band edges (methods run: r²SCAN) used 82 vCPU-minutes.", "A calculation may also rest on runs that weren't added for it."]}}